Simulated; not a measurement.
{"formula": "VNiB3", "space_group": "Cmcm", "property": "magnetic ground state among collinear orders", "method": {"name": "r²SCAN", "program": "dft", "known_error": "On metals of V to Ni other than oxides and halides in our tests, it told rightly whether a magnet has a net moment or is an antiferromagnet in 82 of 96, made strong magnets' net moments 14% too large on average, and gave moments to 13 of 22 that have no magnetic order. Its competing phases and elements may have used any of our builds. Put on one zero, their energies agreed within 0.13 meV per atom in nine of ten, but about one magnetic run in fifty ended in another state."}, "notes": ["The moments are spins alone, and a site's is that within a sphere whose radius is about 0.4 of its atom's shortest bond.", "Plain r²SCAN's moments in the antiferromagnetic metals that we tested were about right where the measured ones are large, but 1 to 2 μB too high where those are about 2 μB or less. Plain r²SCAN also gives moments, small or large, to many metals that have no magnetic order."], "caution": "Some of these results are doubtful; see the notes after them.", "structure": {"cell": {"a": 3.006, "b": 17.572, "c": 2.966}, "sites": [["V", "4c", 0, 0.0724, 0.25], ["Ni", "4c", 0, 0.7939, 0.25], ["B", "4c", 0, 0.3769, 0.25], ["B", "4c", 0, 0.4753, 0.25], ["B", "4c", 0, 0.6752, 0.25]], "relaxed_in": "r²SCAN", "starting_structure": "a calculated one from the Open Quantum Materials Database"}, "values": {"magnetic_order": "antiferromagnetic", "kind_of_order_is_decided_in_this_method": false, "net_moment_μB_per_formula_unit": 0.0, "site_moments_μB": {"V": [0.05, -0.05], "Ni": [0.17, -0.17]}, "list_of_orders": [{"order": "the ground state's order (spins opposed in all of the Ni–Ni pairs at 7.39 Å)", "energy_meV_per_magnetic_atom": -0.9}, {"order": "parallel spins", "energy_meV_per_magnetic_atom": 0}, {"order": "no moments", "energy_meV_per_magnetic_atom": 3.8}]}, "ground_state": {"method": "r²SCAN", "program": "dft", "energy_above_hull_meV_per_atom": 0}, "notes_on_the_results": {"notes": ["By their coarse meshes of k-points, the list's energies can be several meV off.", "The magnetic order is undecided, since the lowest states are too close to rank with confidence. The values are for one of them. Spins are parallel out to 6.70 Å, and opposed in all of the Ni–Ni pairs at 7.39 Å and in none at 7.72 Å. The spins form (010) layers 1.5 to 7.2 Å apart, two up and two down. DFT often gives a metal weak moments that the real one lacks, so this one's may not be real.", "This is the lowest state found from nine collinear starts. The list's distances and energies, per Ni, are from rougher runs with fewer k-points, on the structure relaxed from parallel spins. With the full k-points, and relaxed only where that promised a gain, this state lies 0.6 meV per Ni below parallel spins. Relaxing this order promised next to no gain, so its structure is the one to which the parallel start relaxed."]}}